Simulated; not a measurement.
{"formula": "YBO3", "space_group": "Cmcm", "property": "phonon spectrum", "method": {"name": "harmonic phonons by finite displacements in r²SCAN", "program": "The DFT code for the forces and phonopy 4.13 for the interpolation, with our own scripts for the force constants and sums", "known_error": "In our tests of r²SCAN on insulators without moments, the highest optical frequency at Γ, without any longitudinal shift, was typically 1.3% from the measured one (91 crystals) and the entropy at 298 K 1.2% (62), with nine in ten within about 6 and 4%, but one soft polar mode was 30% too low."}, "notes": ["The force constants are from frozen waves at 6 distinct wavevectors, on a superlattice that is at least 13 Å across.", "The LO–TO splitting is from Born charges and ε∞ found by perturbation theory with r²SCAN.", "The sums over the modes are given whether or not the crystal survives to each temperature, and leave out anharmonicity and thermal expansion.", "An instability between the calculated wavevectors could be missed, as could a weak one to a uniform strain.", "The Debye temperature is that of a Debye spectrum with the same mean frequency, and can lie far from the usual one, which rests on the sound waves.", "The dispersion's lines are in the reciprocal axes of the conventional cell, and run from Γ up to the wave that doubles the primitive cell. A point with * is interpolated, which is least sure for the lowest branches, and can make a real mode imaginary. At ζ = 0 the longitudinal modes have their shift for that direction.", "Wavevectors q are in the reciprocal axes of the conventional cell.", "The remaining notes are on the crystal's structure and ground state.", "The gap in r²SCAN is typically 20 to 30% too narrow, by our tests."], "structure": {"cell": {"a": 11.34, "b": 6.538, "c": 8.821}, "sites": [["Y", "4a", 0, 0, 0], ["Y", "8e", 0.3296, 0, 0], ["B", "4c", 0, 0.4241, 0.25], ["B", "8g", 0.1204, 0.7862, 0.25], ["O", "4c", 0, 0.8818, 0.25], ["O", "8f", 0, 0.3156, 0.1066], ["O", "8g", 0.1085, 0.5568, 0.25], ["O", "16h", 0.1751, 0.1587, 0.6084]], "relaxed_in": "r²SCAN", "starting_structure": "a calculated one from the Materials Project"}, "values": {"has_imaginary_modes": false, "highest_frequency_cm-1": 1207, "optical_frequencies_at_gamma_cm-1": [118, 119, 138, 138, 174, 176, 176, 183, 184, 191, 195, 197, 202, 204, 216, 221, 223, 241, 245, 246, 250, 256, 260, 264, 265, 267, 284, 287, 300, 304, 324, 341, 346, 353, 377, 392, 398, 400, 401, 412, 412, 420, 427, 439, 444, 473, 490, 497, 518, 562, 562, 573, 573, 612, 618, 635, 650, 684, 684, 691, 691, 706, 718, 719, 723, 780, 780, 831, 836, 848, 849, 904, 908, 910, 910, 978, 987, 997, 999, 1010, 1022, 1029, 1031, 1040, 1055, 1058, 1207], "frequencies_at_zone_boundary_cm-1": {"q = (0, 0, 1/2)": [87, 87, 89, 89, 159, 159, 160, 160, 164, 164, 176, 176, 184, 184, 197, 197, 201, 201, 205, 205, 239, 239, 243, 243, 250, 250, 275, 275, 285, 285, 295, 295, 295, 295, 390, 390, 400, 400, 403, 403, 403, 403, 409, 409, 414, 414, 436, 436, 498, 498, 498, 498, 561, 561, 573, 573, 615, 615, 666, 666, 670, 670, 684, 684, 710, 710, 722, 722, 780, 780, 835, 835, 848, 848, 906, 906, 910, 910, 990, 990, 998, 998, 1012, 1012, 1039, 1039, 1057, 1057, 1204, 1204], "q = (1, 0, 0)": [107, 117, 118, 119, 134, 134, 142, 144, 152, 164, 169, 177, 185, 196, 196, 198, 200, 216, 227, 234, 236, 244, 245, 252, 253, 255, 257, 278, 286, 294, 306, 308, 314, 330, 335, 358, 362, 365, 371, 377, 387, 390, 393, 405, 409, 423, 442, 478, 484, 486, 531, 542, 562, 568, 580, 586, 620, 630, 642, 643, 662, 674, 674, 677, 708, 708, 714, 736, 779, 780, 841, 848, 849, 894, 896, 910, 912, 957, 981, 992, 1000, 1009, 1029, 1033, 1034, 1043, 1054, 1059, 1091, 1134], "q = (1/2, 1/2, 0)": [113, 120, 120, 122, 127, 139, 144, 148, 152, 175, 176, 181, 184, 187, 200, 202, 206, 208, 215, 222, 225, 245, 247, 248, 251, 266, 276, 278, 282, 294, 302, 302, 313, 324, 337, 354, 360, 368, 378, 379, 381, 384, 390, 411, 413, 429, 449, 467, 492, 499, 516, 533, 565, 568, 578, 582, 623, 626, 647, 651, 663, 665, 673, 674, 707, 714, 715, 733, 779, 780, 844, 847, 877, 891, 896, 907, 925, 930, 987, 990, 1009, 1015, 1019, 1022, 1032, 1045, 1047, 1057, 1112, 1123], "q = (1/2, 1/2, 1/2)": [117, 117, 123, 123, 133, 133, 151, 151, 156, 156, 164, 164, 195, 195, 200, 200, 205, 205, 226, 226, 247, 247, 254, 254, 258, 258, 278, 278, 291, 291, 296, 296, 304, 304, 338, 338, 367, 367, 377, 377, 399, 399, 406, 406, 414, 414, 431, 431, 511, 511, 529, 529, 569, 569, 578, 578, 624, 624, 650, 650, 664, 664, 674, 674, 708, 708, 726, 726, 779, 779, 855, 855, 877, 877, 899, 899, 914, 914, 990, 990, 996, 996, 1019, 1019, 1054, 1054, 1086, 1086, 1098, 1098], "q = (1, 0, 1/2)": [118, 118, 129, 129, 139, 139, 147, 147, 155, 155, 164, 164, 196, 196, 200, 200, 213, 213, 214, 214, 241, 241, 245, 245, 264, 264, 285, 285, 287, 287, 297, 297, 299, 299, 334, 334, 375, 375, 378, 378, 398, 398, 407, 407, 414, 414, 440, 440, 510, 510, 518, 518, 563, 563, 583, 583, 625, 625, 652, 652, 663, 663, 674, 674, 711, 711, 724, 724, 779, 779, 845, 845, 882, 882, 903, 903, 910, 910, 989, 989, 998, 998, 1021, 1021, 1058, 1058, 1072, 1072, 1108, 1108]}, "dispersion_cm-1": {"(ζ, 0, 0)": {"ζ = 0": [0, 0, 0, 118, 119, 138, 138, 176, 176, 183, 184, 185, 191, 195, 197, 202, 204, 216, 223, 226, 241, 246, 250, 256, 260, 264, 265, 267, 284, 287, 300, 304, 324, 341, 346, 350, 353, 377, 392, 398, 400, 412, 412, 414, 420, 427, 439, 451, 473, 490, 497, 518, 562, 562, 573, 574, 612, 618, 635, 650, 683, 684, 691, 691, 706, 718, 719, 723, 780, 780, 831, 836, 848, 901, 904, 908, 910, 978, 987, 997, 999, 1001, 1022, 1029, 1030, 1031, 1040, 1055, 1058, 1207], "ζ = 1/2*": [61, 70, 108, 118, 130, 139, 144, 165, 167, 167, 168, 175, 177, 198, 199, 200, 203, 203, 223, 232, 239, 239, 254, 257, 261, 262, 265, 269, 284, 296, 302, 305, 327, 329, 338, 356, 361, 362, 387, 392, 394, 395, 395, 411, 414, 423, 442, 473, 476, 491, 519, 524, 562, 565, 578, 579, 616, 625, 636, 649, 672, 678, 679, 687, 707, 710, 719, 729, 779, 780, 834, 842, 851, 898, 901, 909, 910, 975, 979, 989, 998, 1006, 1028, 1030, 1037, 1037, 1046, 1057, 1067, 1176], "ζ = 1": [107, 117, 118, 119, 134, 134, 142, 144, 152, 164, 169, 177, 185, 196, 196, 198, 200, 216, 227, 234, 236, 244, 245, 252, 253, 255, 257, 278, 286, 294, 306, 308, 314, 330, 335, 358, 362, 365, 371, 377, 387, 390, 393, 405, 409, 423, 442, 478, 484, 486, 531, 542, 562, 568, 580, 586, 620, 630, 642, 643, 662, 674, 674, 677, 708, 708, 714, 736, 779, 780, 841, 848, 849, 894, 896, 910, 912, 957, 981, 992, 1000, 1009, 1029, 1033, 1034, 1043, 1054, 1059, 1091, 1134]}, "(0, ζ, 0)": {"ζ = 0": [0, 0, 0, 118, 119, 138, 138, 174, 176, 176, 183, 184, 191, 197, 202, 204, 205, 216, 221, 223, 245, 246, 250, 256, 260, 264, 265, 267, 284, 287, 300, 304, 324, 333, 341, 353, 362, 377, 398, 400, 401, 407, 412, 412, 426, 427, 439, 444, 473, 490, 497, 518, 562, 563, 573, 573, 612, 618, 635, 650, 683, 684, 691, 691, 706, 718, 719, 723, 780, 780, 836, 848, 849, 895, 908, 910, 911, 964, 987, 997, 999, 1010, 1018, 1025, 1029, 1031, 1040, 1055, 1058, 1207], "ζ = 1/2*": [101, 112, 119, 123, 137, 137, 144, 149, 150, 175, 175, 178, 188, 191, 193, 204, 206, 206, 217, 223, 240, 247, 250, 251, 255, 264, 266, 275, 280, 296, 296, 314, 315, 318, 338, 357, 358, 366, 374, 384, 384, 386, 397, 405, 406, 433, 435, 476, 486, 497, 523, 531, 566, 573, 574, 583, 622, 626, 645, 655, 657, 669, 673, 674, 708, 713, 716, 734, 778, 780, 845, 846, 874, 888, 899, 909, 925, 931, 989, 989, 1010, 1014, 1017, 1019, 1033, 1040, 1056, 1057, 1098, 1132], "ζ = 1": [107, 117, 118, 119, 134, 134, 142, 144, 152, 164, 169, 177, 185, 196, 196, 198, 200, 216, 227, 234, 236, 244, 245, 252, 253, 255, 257, 278, 286, 294, 306, 308, 314, 330, 335, 358, 362, 365, 371, 377, 387, 390, 393, 405, 409, 423, 442, 478, 484, 486, 531, 542, 562, 568, 580, 586, 620, 630, 642, 643, 662, 674, 674, 677, 708, 708, 714, 736, 779, 780, 841, 848, 849, 894, 896, 910, 912, 957, 981, 992, 1000, 1009, 1029, 1033, 1034, 1043, 1054, 1059, 1091, 1134]}, "(0, 0, ζ)": {"ζ = 0": [0, 0, 0, 118, 119, 138, 138, 174, 176, 176, 183, 184, 191, 195, 198, 202, 204, 221, 221, 223, 241, 245, 246, 250, 256, 260, 264, 265, 267, 287, 291, 300, 304, 324, 346, 353, 377, 392, 398, 400, 401, 412, 412, 420, 427, 439, 444, 457, 473, 490, 497, 518, 562, 562, 573, 573, 612, 618, 635, 650, 683, 684, 691, 691, 708, 718, 719, 723, 780, 780, 831, 836, 848, 849, 904, 908, 910, 911, 978, 987, 999, 1010, 1022, 1024, 1029, 1031, 1055, 1058, 1201, 1207], "ζ = 1/4*": [48, 49, 82, 111, 113, 145, 147, 173, 173, 174, 181, 184, 186, 195, 198, 201, 203, 210, 214, 227, 228, 241, 242, 245, 247, 260, 264, 272, 279, 292, 292, 292, 299, 307, 370, 370, 390, 396, 397, 398, 401, 409, 409, 425, 425, 428, 432, 450, 482, 493, 499, 512, 561, 562, 573, 573, 613, 617, 645, 656, 682, 684, 685, 686, 708, 714, 720, 723, 780, 780, 832, 836, 848, 849, 905, 907, 910, 910, 982, 990, 997, 1006, 1016, 1017, 1035, 1036, 1056, 1058, 1202, 1206], "ζ = 1/2": [87, 87, 89, 89, 159, 159, 160, 160, 164, 164, 176, 176, 184, 184, 197, 197, 201, 201, 205, 205, 239, 239, 243, 243, 250, 250, 275, 275, 285, 285, 295, 295, 295, 295, 390, 390, 400, 400, 403, 403, 403, 403, 409, 409, 414, 414, 436, 436, 498, 498, 498, 498, 561, 561, 573, 573, 615, 615, 666, 666, 670, 670, 684, 684, 710, 710, 722, 722, 780, 780, 835, 835, 848, 848, 906, 906, 910, 910, 990, 990, 998, 998, 1012, 1012, 1039, 1039, 1057, 1057, 1204, 1204]}}, "density_of_states": {"bin_width_cm-1": 100, "percent_of_modes": [1, 16, 18, 12, 8, 8, 9, 7, 5, 8, 8, 2, 0]}, "mean_frequency_cm-1": 514, "mean_frequency_by_element_cm-1": {"Y": 190, "B": 830, "O": 516}, "debye_temperature_of_the_mean_frequency_K": 986, "widest_gap_cm-1": 51, "branch_groups": [{"branches": 52, "range_cm-1": [0, 542], "kinetic_energy_percent": {"O": 61, "Y": 34}}, {"branches": 4, "range_cm-1": [561, 586], "kinetic_energy_percent": {"O": 88, "B": 12}}, {"branches": 8, "range_cm-1": [611, 693], "kinetic_energy_percent": {"O": 74, "B": 26}}, {"branches": 4, "range_cm-1": [706, 736], "kinetic_energy_percent": {"O": 85, "B": 14}}, {"branches": 2, "range_cm-1": [778, 780], "kinetic_energy_percent": {"O": 83, "B": 17}}, {"branches": 20, "range_cm-1": [831, 1207], "kinetic_energy_percent": {"B": 60, "O": 40}}], "zero_point_energy_meV_per_atom": 95.6, "vibrational_free_energy_meV_per_atom": {"50 K": 96, "100 K": 95, "200 K": 89, "298 K": 78, "600 K": 13, "1000 K": -124}, "vibrational_entropy_J_per_K_mol_atoms": {"50 K": 0.5, "100 K": 2.6, "200 K": 8.3, "298 K": 13.7, "600 K": 26.8, "1000 K": 38.4}, "isochoric_heat_capacity_J_per_K_mol_atoms": {"50 K": 1.4, "100 K": 5.3, "200 K": 11.5, "298 K": 15.6, "600 K": 21.4, "1000 K": 23.5}, "isochoric_specific_heat_at_298_K_J_per_g_K": 0.528, "mean_on_site_force_constant_N_per_m": {"Y": 233, "B": 484, "O": 310}, "rms_displacement_along_one_axis_at_298_K_Å": {"Y": 0.06, "B": 0.062, "O": 0.07}, "rms_displacement_along_one_axis_at_0_K_Å": {"Y": 0.034, "B": 0.049, "O": 0.052}, "rms_displacement_by_axis_at_298_K_Å": {"Y": {"a": 0.062, "b": 0.061, "c": 0.058}, "B": {"a": 0.064, "b": 0.064, "c": 0.059}, "O": {"a": 0.071, "b": 0.071, "c": 0.067}}}, "ground_state": {"method": "r²SCAN", "program": "dft", "energy_above_hull_meV_per_atom": 0, "magnetic_order": "none"}, "notes_on_the_results": {"notes": ["The optical frequencies at Γ are without the shift of the longitudinal modes, which takes none above the highest.", "The zone's boundary is listed only where a wave doubles the cell. The softest mode there has 76% of its kinetic energy on Y and 20% on O, and moves the atoms mostly along a. Y moves furthest."]}, "run_times": {"this_property": ["r²SCAN single point (30 atoms, 48 k-points): 25 s on 4 vCPUs (AMD EPYC).", "r²SCAN single point, 121 runs: from 8 s (30 atoms, 48 k-points) to 42 s (60 atoms, 24 k-points) on 16 vCPUs, summing to 46 min.", "r²SCAN DFPT permittivity and Born charges with their ground state (30 atoms, 36 k-points, further k-points of its own for the field's response): 17 s on 16 vCPUs (AMD EPYC).", "phonopy, phonon spectrum and thermal properties from given force constants (30 atoms): 9 s on 4 vCPUs (AMD EPYC).", "phonopy, phonon density of states from given force constants (30 atoms): 5 s on 4 vCPUs (AMD EPYC).", "phonopy, phonon dispersion from given force constants (30 atoms): 2 s on 4 vCPUs (AMD EPYC).", "Together these used 12 vCPU-hours."]}}